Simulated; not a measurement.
{"material": "amorphous Si₈₄Al₁₆ oxide", "nominal_atomic_percent": {"Al": 5.48, "O": 65.75, "Si": 28.77}, "how_its_cells_were_made": "The learned potential PET-MAD-S 1.6 cooled 6 melts of about 101 atoms (starting temperature 4300 to 4500 K) at 94 to 99 K/ps, with its pressure corrected to DFT's, to 45% of their starting temperature, and then to 300 K in a few ps. VASP, in r²SCAN+rVV10 without spin, then relaxed each glass's atoms and volume at 0 K. Springs kept the hot anions from pairing. So fast a quench leaves more disorder than a real glass has, and the composition may really crystallise or unmix.", "cells": 6, "density": {"method": "The volume that VASP's r²SCAN+rVV10 gave after the learned potential's quench.", "known_error": "It was 4% from the measured density (root mean square) in 45 oxide glasses and dense films.", "g_per_cm3": 2.31}, "thermal_conductivity": {"method": "Calculated by the harmonic theory of Allen and Feldman, in r²SCAN+rVV10 without spin, by our plane-wave PAW DFT code. That relaxed each cell's atoms again at its volume, to 0.003 eV/Å, and found its force constants by perturbation theory, at 500 eV and Γ. They were interpolated to 4×4×4 wavevectors, with the long-ranged forces of the Born charges. A mode's diffusivity sums its couplings to the others by the heat flux, and we gave that sum's delta function a Gaussian's standard deviation of 1.5 meV, which is four spacings of the lower half of the modes. The modes have Bose–Einstein statistics, and the structure is frozen at every temperature. Anharmonicity, the long free paths of sound waves, any electrons' heat and a film's interfaces are left out.", "known_error": "It usually reads low, and it failed its check on films. For about 55 bulk oxide glasses at room temperature, it gave a median 0.8 of the measured value, and 0.65 to 1.1 for eight in ten. About a quarter of those were measured as diffusivities, which we multiplied by our own heat capacities. For 19 oxide and nitride films the median was 0.8 too, but that range was 0.5 to 1.6, and it predicted the changes between one laboratory's films no better than assuming none. In–Zn and In–Ga–Zn oxides read 0.45 to 0.75, and no oxide of Hf or Zr could be checked. Other temperatures are nearly unchecked, and the cold values can be much lower still, as Si₃N₄'s was at 100 K.", "numerical_tests": "In tests on three to fourteen oxide cells each, other k-points, a higher cutoff or HSE06 moved the value at 300 K by under 2%. Twice the atoms moved Al₂O₃'s by 2%, and SiO₂'s by −1 ± 8%. VASP's force constants, with our own sum, agreed within 3% in two cells.", "at_300_k_w_per_m_k": 0.938, "its_standard_error_over_the_cells": 0.02, "by_cell_at_300_k_w_per_m_k": {"1": 0.966, "2": 0.935, "3": 0.97, "4": 0.951, "5": 0.936, "6": 0.868}, "thermal_diffusivity_at_300_k_mm2_per_s": 0.546, "by_temperature_w_per_m_k": {"100 K": 0.458, "150 K": 0.643, "200 K": 0.772, "250 K": 0.867, "300 K": 0.938, "400 K": 1.04, "500 K": 1.1, "600 K": 1.14}}, "minimum_thermal_conductivity": {"method": "Cahill and Pohl's formula, for comparison, with the speeds of sound from Voigt's averages of VASP's r²SCAN+rVV10 elastic constants. For those a learned potential proposed how the ions follow a strain.", "known_error": "For about 75 oxides and nitrides, the value at 300 K was a median 1.0 times the measured one, and 0.7 to 1.6 for eight in ten. Such cells' Young's moduli average about a fifth under the measured ones, so the speeds are probably a tenth low.", "longitudinal_and_transverse_speeds_km_per_s": [5.86, 3.5], "at_300_k_w_per_m_k": 1.0, "at_high_temperature_w_per_m_k": 1.2}, "thermodynamics": {"method": "Our harmonic sums over the same r²SCAN+rVV10 modes of our DFT code, at constant volume.", "known_error": "They weren't checked against measurements. They leave out anharmonicity, expansion, the glass transition and the configurational entropy.", "heat_capacity_j_per_g_k": {"100 K": 0.263, "150 K": 0.416, "200 K": 0.544, "250 K": 0.652, "300 K": 0.743, "400 K": 0.882, "500 K": 0.976, "600 K": 1.04}, "vibrational_entropy_at_300_k_j_per_k_and_mole_of_atoms": 14.2, "zero_point_energy_mev_per_atom": 103.0}, "vibrations": {"method": "Our sums over the same harmonic r²SCAN+rVV10 modes and Allen–Feldman diffusivities of our DFT code, with the cells pooled. A participation ratio is 1 where all atoms share a mode's energy equally.", "known_error": "They weren't checked against measurements. In four cells of various glasses, VASP's wavenumbers agreed within about 5 cm⁻¹ (root mean square). So small a cell describes the lowest band poorly, and overstates a localised mode's participation ratio.", "columns": ["per cent of the modes", "their mean diffusivity in mm²/s", "per cent of the conductivity at 300 K", "their mean participation ratio at Γ", "per cent of the infrared intensity at Γ, by the Born charges of every cell"], "by_wavenumber_per_cm": {"0 to 100": [5.8, 0.954, 16.9, 0.5, 0.1], "100 to 200": [11.6, 0.803, 27.3, 0.51, 0.4], "200 to 300": [12.2, 0.632, 21.0, 0.49, 1.4], "300 to 400": [13.3, 0.471, 15.3, 0.49, 4.9], "400 to 500": [11.5, 0.339, 8.3, 0.45, 10.4], "500 to 600": [5.9, 0.303, 3.2, 0.38, 3.3], "600 to 700": [5.0, 0.392, 2.8, 0.37, 3.3], "700 to 800": [7.1, 0.317, 2.6, 0.31, 5.9], "800 to 900": [6.6, 0.163, 1.0, 0.22, 7.2], "900 to 1000": [2.7, 0.054, 0.1, 0.08, 8.4], "1000 to 1100": [8.7, 0.151, 0.7, 0.19, 39.0], "1100 to 1200": [7.1, 0.263, 0.7, 0.22, 13.0], "1200 to 1300": [2.4, 0.223, 0.2, 0.1, 2.8]}}, "dielectric_response": {"method": "Perturbation theory in r²SCAN+rVV10 by our DFT code, on a shifted 2×2×2 mesh, with the ions' part from the harmonic modes at Γ. One soft mode can dominate that part in a cell, so these are medians over every cell.", "known_error": "These weren't themselves checked against measurements. In 356 oxide cells both constants were a median 2% above those of a method in VASP, whose static constant erred by about 25% against measured oxides. That one was 1.6 to 1.8 times too high for five of nine films with much La or Zr, and only 0.4 to 0.6 of the four highest measured constants, those of Nb₂O₅, SrTa₂O₆, LaLuO₃ and a bismuth borate.", "electronic_dielectric_constant": 2.22, "static_dielectric_constant": 4.37, "mean_born_charges_e": {"Al": 2.64, "O": -1.61, "Si": 3.18}}, "run_times": ["r²SCAN+rVV10 relaxation, perturbation theory with a field and Allen–Feldman sums in our DFT code, 6 runs (97 to 102 atoms): 350 to 494 s each on 16 vCPUs (AMD EPYC)."]}